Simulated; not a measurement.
{"formula": "YBiOS2", "space_group": "P4/nmm", "property": "relaxed structure and formation energy", "method": {"name": "r²SCAN+rVV10", "program": "dft", "known_error": "On layered crystals in our tests, it missed measured formation enthalpies by 0.08 eV per atom and volumes by 1.9% on average. Its competing phases and elements may have used any of our builds. Put on one zero, their energies agreed within 0.13 meV per atom in nine of ten, but about one magnetic run in fifty ended in another state."}, "notes": ["A learned potential took the relaxation's first steps, and DFT finished it. No distortion of lower symmetry was looked for, except any that an order of spins or orbitals brings, so the crystal may be unstable against one.", "The values with spin–orbit coupling rest on a further run, with no atom moved. All the others leave it out. In our tests on four compounds of Pb, formation energies lay 0.12 eV per atom below measured enthalpies on average without the coupling, and 0.03 below with it.", "The hull is built from a list of measured and predicted phases of these elements, in the same method. Most of those were relaxed by a learned potential and then loosely by DFT, which in a few left the potential's cell as it was.", "In our tests the cohesive energies of 22 transition metals missed by 0.4 eV per atom on average, and a compound carries its elements' errors in proportion.", "Without spin–orbit coupling, which lowers free atoms of Tl, Pb, Bi and Po, the cohesive energy is too high.", "A label such as S1 counts that element's sites, in the structure's order.", "Our list of phases has no other structure of this formula, so none was compared.", "Its two gaps alone don't show whether spin–orbit coupling has inverted the bands.", "Without spin–orbit coupling, the gap in r²SCAN+rVV10 of a compound of Pb, Bi or Po can be far wider than the real one, as it is in PbTe and Bi₂Te₃.", "With spin–orbit coupling a gap in r²SCAN+rVV10 is usually too narrow, unless the bands are inverted, so it needn't be nearer the real one than the gap without."], "structure": {"origin_choice": 2, "cell": {"a": 3.903, "c": 13.933}, "sites": [["Y", "2c", 0.25, 0.25, 0.0796], ["Bi", "2c", 0.25, 0.25, 0.6363], ["O", "2a", 0.75, 0.25, 0], ["S", "2c", 0.25, 0.25, 0.3933], ["S", "2c", 0.25, 0.25, 0.8164]], "relaxed_in": "r²SCAN+rVV10", "before_relaxation": {"source": "a calculated one from the Open Quantum Materials Database", "space_group": "P4/nmm", "origin_choice": 2, "cell": {"a": 3.923, "c": 14.125}, "sites": [["Y", "2c", 0.25, 0.25, 0.0796], ["Bi", "2c", 0.25, 0.25, 0.6368], ["O", "2a", 0.75, 0.25, 0], ["S", "2c", 0.25, 0.25, 0.3969], ["S", "2c", 0.25, 0.25, 0.8159]]}}, "values": {"formation_energy_eV_per_atom": -1.955, "energy_above_hull_meV_per_atom": 56, "cohesive_energy_eV_per_atom": 5.13, "band_gap_eV": 0.91, "gap_is_direct": true, "least_direct_gap_eV": 0.91, "density_g_per_cm3": 5.91, "volume_Å3_per_atom": 21.23, "magnetic_order": "none", "formation_energy_with_spin_orbit_eV_per_atom": -1.898, "band_gap_with_spin_orbit_eV": 0.34, "least_direct_gap_with_spin_orbit_eV": 0.34, "dimensions_of_bonding": 2, "is_polar": false, "nearest_neighbours_Å": {"Y–O": 2.24, "Bi–S": 2.51}, "neighbours": {"Y": "4 O at 2.24 Å and 4 S at 3.12 Å [1 more S at 3.67 Å]", "Bi": "6 S (1 at 2.51, 4 at 2.79 and 1 at 3.39 Å) [BiS₅ square pyramid]", "O": "4 Y at 2.24 Å", "S1": "5 Bi (4 at 2.79 and 1 at 3.39 Å)", "S2": "1 Bi at 2.51 Å and 4 Y at 3.12 Å"}, "shortest_distances_of_other_pairs_Å": {"Y–Y": 3.54, "Bi–Bi": 3.9}, "lowest_mixture_of_other_formulas": [{"formula": "Bi2S3", "space_group": "Pnma", "share_of_atoms": 0.5, "formation_energy_eV_per_atom": -0.454, "structure_is_from": "the Materials Project"}, {"formula": "Y2O2S", "space_group": "P-3m1", "share_of_atoms": 0.5, "formation_energy_eV_per_atom": -3.568, "structure_is_from": "the Materials Project"}], "energy_above_that_mixture_meV_per_atom": 56}, "notes_on_the_results": {"notes": ["Through its 4 O and 4 S, Y shares faces with 4 Y, edges with 4 Y, and corners with 4 Y and 4 Bi. Through its 6 S, Bi shares edges with 8 Bi, and corners with 4 Y and 4 Bi (Bi–S–Bi 163°).", "The strongest bonds, judged by their lengths, form layers, and the shortest contact between those is Bi–S at 3.39 Å.", "The formation energy is relative to hcp Y (ferromagnetic in r²SCAN+rVV10, unlike the real metal; the moments lower that metal by about 40 meV per Y atom), rhombohedral Bi, O₂ molecules and orthorhombic S₈.", "No moments survive from a start with parallel spins.", "The band gap is direct, at a point near k = (0.48, 0, 0). Here k is in the reciprocal axes of the conventional cell."]}, "run_times": {"relaxation_and_ground_state": ["The learned potential PET-MAD, first guess at the structure, which DFT may not use (10 atoms): 16 s on 4 vCPUs (AMD EPYC).", "r²SCAN+rVV10 single point, 2 runs (10 atoms): 10 s (50 k-points, spin-polarised) and 10 s (32 k-points) on 4 vCPUs (AMD EPYC).", "r²SCAN+rVV10 relaxation (10 atoms, 50 k-points, 7 steps): 12 s on 4 vCPUs (AMD EPYC).", "r²SCAN+rVV10 relaxation (10 atoms, 196 k-points, 5 steps): 9 s on 16 vCPUs (AMD EPYC).", "r²SCAN+rVV10 single point with band energies, 5 runs (10 atoms, 50 k-points): from 9 s (bands at 4 k-points) to 13 s (bands at 27 k-points) on 4 vCPUs (AMD EPYC), summing to 53 s.", "r²SCAN+rVV10+SOC single point with band energies, 2 runs (10 atoms, 32 k-points): 8 s (bands at 10 k-points) and 9 s (with a search for the band edges over many further k-points) on 16 vCPUs (AMD EPYC).", "Together these used 14 vCPU-minutes."]}}